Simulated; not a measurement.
{"formula": "Ti4GaC2P", "space_group": "P-6m2", "property": "relaxed structure and formation energy", "method": {"name": "r²SCAN", "program": "dft", "known_error": "On alloys and other crystals with few anions or none in our tests, it missed measured formation enthalpies by 0.05 eV per atom and volumes by 1.5% on average. Its competing phases and elements may have used any of our builds. Put on one zero, their energies agreed within 0.13 meV per atom in nine of ten, but about one magnetic run in fifty ended in another state."}, "notes": ["A learned potential took the relaxation's first steps, and DFT finished it. No distortion of lower symmetry was looked for, except any that an order of spins or orbitals brings, so the crystal may be unstable against one.", "The hull is built from a list of measured and predicted phases of these elements, in the same method. Most of those were relaxed by a learned potential and then loosely by DFT, which in a few left the potential's cell as it was.", "In our tests the cohesive energies of 22 transition metals missed by 0.4 eV per atom on average, and a compound carries its elements' errors in proportion.", "The states at the Fermi level are averaged over about 0.1 eV.", "A label such as Ti1 counts that element's sites, in the structure's order.", "Our list of phases has no other structure of this formula, so none was compared."], "values": {"formation_energy_eV_per_atom": -0.976, "energy_above_hull_meV_per_atom": 47, "cohesive_energy_eV_per_atom": 6.0, "band_gap_eV": 0.0, "states_at_fermi_level_per_eV_per_atom": 0.5, "unenhanced_sommerfeld_coefficient_mJ_per_K2_per_mol_of_atoms": 1.18, "density_g_per_cm3": 5.0, "volume_Å3_per_atom": 13.13, "magnetic_order": "none", "dimensions_of_bonding": 3, "is_polar": false, "nearest_neighbours_Å": {"Ti–C": 2.12, "Ti–P": 2.5, "Ti–Ga": 2.82}, "neighbours": {"Ti1": "3 C at 2.16 Å, 3 P at 2.50 Å and 10 Ti (3 at 2.93, 6 at 3.13 and 1 at 3.45 Å) [TiC₃P₃ octahedron, angles 78 to 94°]", "Ti2": "3 C at 2.12 Å, 3 Ga at 2.82 Å and 9 Ti (3 at 2.93 and 6 at 3.13 Å)", "Ga": "6 Ti at 2.82 Å and 6 Ga at 3.13 Å [anticuboctahedron]", "C": "6 Ti (3 at 2.12 and 3 at 2.16 Å)", "P": "6 Ti at 2.50 Å"}, "lowest_mixture_of_other_formulas": [{"formula": "Ti3GaC2", "space_group": "P6_3/mmc", "share_of_atoms": 0.75, "formation_energy_eV_per_atom": -0.925, "structure_is_by_analogy": true}, {"formula": "TiP", "space_group": "P6_3/mmc", "share_of_atoms": 0.25, "formation_energy_eV_per_atom": -1.314, "structure_is_from": "the Materials Project"}], "energy_above_that_mixture_meV_per_atom": 47}, "structure": {"cell": {"a": 3.128, "c": 12.392}, "sites": [["Ti", "2g", 0, 0, 0.3607], ["Ti", "2h", "1/3", "2/3", 0.1748], ["Ga", "1a", 0, 0, 0], ["C", "2i", "2/3", "1/3", 0.2648], ["P", "1d", "1/3", "2/3", 0.5]], "relaxed_in": "r²SCAN", "before_relaxation": {"source": "a calculated one from the Open Quantum Materials Database", "space_group": "P-6m2", "cell": {"a": 3.123, "c": 12.492}, "sites": [["Ti", "2g", 0, 0, 0.3596], ["Ti", "2h", "1/3", "2/3", 0.1744], ["Ga", "1a", 0, 0, 0], ["C", "2i", "2/3", "1/3", 0.2642], ["P", "1d", "1/3", "2/3", 0.5]]}}, "notes_on_the_results": {"notes": ["Through its 3 C and 3 P, Ti1 shares a face with 1 Ti, edges with 9 Ti, and corners with 9 Ti (Ti–C/P–Ti 138 to 178°). Through its 3 C, Ti2 shares edges with 3 Ti, and corners with 9 Ti (Ti–C–Ti 95 to 178°). That count leaves out Ga.", "The formation energy is relative to ω-Ti (lower in r²SCAN than its usual form), α-Ga, graphite and black P (measured enthalpies usually start from red P or else from white P, which lies higher).", "No lower state came from starting with parallel or opposed spins."]}, "run_times": {"relaxation_and_ground_state": ["The learned potential PET-MAD, first guess at the structure, which DFT may not use (8 atoms): 13 s on 4 vCPUs (AMD EPYC).", "r²SCAN single point, 11 runs (8 atoms): from 7 s (363 k-points, light settings) to 15 s (1,024 k-points) on 4 vCPUs (AMD EPYC), summing to 1.9 min.", "r²SCAN single point, 2 runs (16 atoms, spin-polarised, light settings): 10 s (216 k-points) and 14 s (288 k-points) on 16 vCPUs (AMD EPYC).", "r²SCAN relaxation (8 atoms, 432 k-points, 6 steps): 15 s on 4 vCPUs (AMD EPYC).", "r²SCAN single point with band energies (8 atoms, 676 k-points, bands at 204 k-points): 25 s on 4 vCPUs (AMD EPYC).", "Together these used 18 vCPU-minutes."]}}